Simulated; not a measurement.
{"material": "A free film of monoclinic (P2₁/c) ZrO2 with (111) faces, 5 layers of cations thick, at -1.5% biaxial strain, bare", "series": ["A free film of monoclinic (P2₁/c) ZrO2 with (111) faces, 5 layers of cations thick, bare. What changes is the strain.", "A free film of a compound in the phase monoclinic (P2₁/c) with (111) faces, 5 layers of cations thick, at -1.5% biaxial strain, bare. What changes is the compound.", "A free film of ZrO2 with faces that come from the fluorite cube's {111}, 5 layers of cations thick, at -1.5% biaxial strain, bare. What changes is the phase and its face."], "method": "Plane-wave PAW DFT in VASP 6.6.1, with static nuclei and a 600 eV cutoff, on a neutral periodic film of Zr20O40 with 14 Å of vacuum and a dipole correction. It was cut from the crystal's r²SCAN+rVV10 structure (indexed on a cell of 5.130, 5.234 and 5.291 Å at 90.0°, 99.1° and 90.0°), with a face of 7.218 × 7.331 Å at 115.0°. Energies are on a 1×2 k-mesh that is shifted off Γ. Levels are on a 2×2 one with Γ, which can miss a band's edge, and so are HSE06's energies, as differences from r²SCAN+rVV10's. One-shot HSE06 is HSE06's energy and levels on r²SCAN+rVV10's orbitals, without self-consistency. There is no vibrational energy, substrate or electrode. The learned potential PET-MAD, with an electrostatic term of ours, relaxed 272 arrangements of a face on 1 cut between the layers of cations, with the inside held, and then 10 whole films. It also relaxed 4 starts made from the forms that like films take at another thickness or strain, in a smaller cell or in a like compound. With steps from PET-MAD, r²SCAN+rVV10 relaxed 1 structure. No larger cell was searched, and no other phase unless this film or a like one fell into it. Every atom was free, with no symmetry. The other functionals' values are single points on that structure and on its crystal's. By our own marks, a film keeps its phase if at most a twentieth of its middle layers' bonds break, as few are new, and as vectors they lie within 0.42 Å of the crystal's on average. A bond that moves by over 1.2 Å counts as broken.", "known_errors": ["r²SCAN+rVV10's bare surface energies, as means over Wulff shapes, against 17 measured on oxides, nearly all by calorimetry on powders: 28% off on average (our mark is 25%), and 7 are too large in size; the changes between them are 79% off (mark 50%), and 37 of 49 go the right way. This missed our marks. The measurements disagree too: monoclinic ZrO2 has 3.45 J/m² by its heat of solution (Radha et al., 2009), and 1.93 by that of adsorbing water (Drazin and Castro, 2015).", "r²SCAN+rVV10's shifts of the outer atoms, against 18 from diffraction on TiO2, Al2O3, MgO and ZnO: 64% off on average (our mark is 40%), and 12 are too large in size; 16 of 18 have the right sign. This missed our marks.", "The crystals' ionisation energies in HSE06, one-shot or self-consistent, against 9 from photoemission on oxides and GaN: 7% off on average (our mark is 10%), and 3 are too large in size; the changes between them are 71% off (mark 50%), and 24 of 27 go the right way. This missed our marks.", "A search with twice the effort, from another seed, found a lower form, by over 0.02 J/m², in 0 of 40 bare films that keep their phase. The largest gain was 0.00 J/m², or 0% of their mean surface energy.", "The records give the forms so found, but a film with no such start may have missed as much.", "In PBEsol, Quantum ESPRESSO's energies for each area differ from VASP's by 1.1% on average, in 82 of our bare films.", "On average over the 319 of our bare ZrO2 films that had both, one-shot HSE06 differs from self-consistent HSE06 by 0.2% in the energy for each area, +0.05 eV (+0.6%) in the ionisation energy and +0.12 eV (+2.4%) in the gap."], "thickness_at_the_crystal's_density_nm": 1.43, "r²SCAN+rVV10_phase": "Of the 56 bonds that its middle has as cut, it has broken 0, and it has made 0 new. As vectors they lie 0.07 Å from the crystal's. The coordination there is 6.7. So it keeps its phase.", "energies": {"about": "The film's energy over that of its crystal under the same strain, for the area of its two faces, so it's their mean.", "surface_energy_J_per_m2": {"r²SCAN+rVV10": 1.519, "r²SCAN": 1.284, "PBEsol": 1.23, "LDA": 1.472, "one-shot HSE06": 1.177, "spread_as_percent_of_the_main_value": 23}, "the_compound's_usual_phase": "monoclinic (P2₁/c)", "the_film's_energy_over_that_phase's_crystal_meV_per_cation": {"r²SCAN+rVV10": 470.3, "r²SCAN": 406.7, "PBEsol": 380.9, "LDA": 438.6, "one-shot HSE06": 370.5}, "its_own_crystal's_part_of_that_meV_per_cation": {"r²SCAN+rVV10": 15.7, "r²SCAN": 22.4, "PBEsol": 13.0, "LDA": -1.8, "one-shot HSE06": 18.2}}, "r²SCAN+rVV10_stress": {"about": "The film's stress beyond its crystal's, as the mean of its two faces. It's positive where a face would shrink, and x is along the cell's first axis.", "surface_stress_N_per_m": {"xx": 4.61, "yy": 1.32, "xy": -1.7}, "the_crystal's_own_GPa": {"xx": -5.99, "yy": -3.68, "xy": 1.04}}, "levels_eV": {"the_top's_vacuum_over_the_bottom's": {"r²SCAN+rVV10": 0.0, "r²SCAN": 0.0, "PBEsol": 0.0, "LDA": 0.0}, "about_the_edges": "Against the vacuum beside each face. The film's own edges are its last filled and first empty levels, wherever in the film they lie. The crystal's edges are those of the bulk, placed by the mean potential at the middle layers' cations, so they leave out surface states and confinement.", "the_film's_own_edges": {"r²SCAN+rVV10": {"top": {"ionisation_energy": 7.21, "electron_affinity": 2.96}, "bottom": {"ionisation_energy": 7.21, "electron_affinity": 2.96}, "gap": 4.25}, "one-shot HSE06": {"top": {"ionisation_energy": 7.96, "electron_affinity": 2.52}, "bottom": {"ionisation_energy": 7.96, "electron_affinity": 2.52}, "gap": 5.44}}, "the_crystal's_edges": {"r²SCAN+rVV10": {"top": {"ionisation_energy": 7.37, "electron_affinity": 3.07}, "bottom": {"ionisation_energy": 7.37, "electron_affinity": 3.07}, "gap": 4.31}, "one-shot HSE06": {"top": {"ionisation_energy": 8.11, "electron_affinity": 2.63}, "bottom": {"ionisation_energy": 8.11, "electron_affinity": 2.63}, "gap": 5.48}}}, "r²SCAN+rVV10_structure": {"about": "Coordinations are Hoppe's effective ones, with their weighted bond lengths. An anion's charge is Bader's, with its hydrogens'. A face's anions are those down to 1.2 Å under its outer layer of cations.", "space_group_within_0.05_A": "P-1", "its_cut_leaves_two_like_faces": true, "the_crystal": {"coordination": 6.7, "bond_A": 2.135, "bader_charge_e": 2.67, "anions": ["4 O on 3 cations at 2.09 Å, -1.31 e", "4 O on 4 cations at 2.19 Å, -1.36 e"]}, "layers_of_cations_from_the_top": {"coordination": [5.6, 6.7, 6.7, 6.7, 5.6], "bond_A": [2.107, 2.129, 2.13, 2.129, 2.108], "bader_charge_e": [2.63, 2.67, 2.67, 2.67, 2.63]}, "spacings_between_them_A": [2.874, 2.884, 2.884, 2.874], "their_changes_from_the_crystal's_percent": [0.2, 0.5, 0.5, 0.2], "each_face's_anions_and_any_foreign_ones_inside": {"top": ["2 O on 2 cations at 2.00 Å, -1.26 e", "4 O on 3 cations at 2.14 Å, -1.33 e", "2 O on 4 cations at 2.21 Å, -1.35 e"], "bottom": ["2 O on 2 cations at 2.00 Å, -1.26 e", "4 O on 3 cations at 2.14 Å, -1.33 e", "2 O on 4 cations at 2.21 Å, -1.35 e"]}, "cell_A": [[7.218, 0.0, 0.0], [-3.102, 6.642, 0.0], [0.0, 0.0, 27.8]], "fractional_positions": {"O": "0.3233 0.2580 0.7473; 0.9599 0.3553 0.7382; 0.5136 0.9717 0.7355; 0.9413 0.8551 0.7291; 0.1678 0.6814 0.6885; 0.5684 0.5528 0.6864; 0.1064 0.1738 0.6701; 0.7430 0.2752 0.6646; 0.6942 0.9194 0.6456; 0.3351 0.0164 0.6380; 0.8853 0.6571 0.6303; 0.2884 0.5066 0.6231; 0.5256 0.3436 0.5845; 0.9260 0.1864 0.5766; 0.4740 0.8331 0.5701; 0.1324 0.9376 0.5598; 0.0419 0.5694 0.5442; 0.7024 0.6781 0.5349; 0.2520 0.3311 0.5255; 0.6489 0.1684 0.5187; 0.8936 0.0032 0.4812; 0.2905 0.8405 0.4745; 0.8401 0.4935 0.4650; 0.5005 0.6022 0.4558; 0.4104 0.2341 0.4401; 0.0684 0.3385 0.4299; 0.6163 0.9851 0.4233; 0.0169 0.8282 0.4155; 0.2541 0.6651 0.3768; 0.6575 0.5152 0.3696; 0.2074 0.1555 0.3620; 0.8480 0.2523 0.3544; 0.8000 0.8971 0.3353; 0.4362 0.9982 0.3298; 0.9743 0.6190 0.3135; 0.3752 0.4909 0.3114; 0.6015 0.3171 0.2709; 0.0292 0.2010 0.2645; 0.5829 0.8172 0.2617; 0.2192 0.9142 0.2527", "Zr": "0.2582 0.0031 0.7124; 0.7925 0.0595 0.7107; 0.2603 0.4422 0.7039; 0.8490 0.5486 0.7014; 0.6088 0.6544 0.6103; 0.1739 0.7227 0.6067; 0.6424 0.1296 0.6008; 0.2012 0.1957 0.5971; 0.9737 0.3148 0.5044; 0.5371 0.3862 0.5028; 0.0054 0.7854 0.4971; 0.5689 0.8571 0.4955; 0.3411 0.9758 0.4028; 0.8999 0.0420 0.3991; 0.3688 0.4491 0.3933; 0.9336 0.5172 0.3897; 0.6940 0.6241 0.2985; 0.2824 0.7298 0.2960; 0.7501 0.1132 0.2893; 0.2846 0.1693 0.2875"}}, "run_times": ["a crystal's r²SCAN+rVV10 relaxation in VASP, with steps from PET-MAD (12 atoms): 274 s on 16 vCPUs (AMD EPYC).", "a crystal's r²SCAN+rVV10 relaxation in VASP, with steps from PET-MAD (12 atoms): 822 s on 8 vCPUs (AMD EPYC).", "a search of the faces with the learned potential PET-MAD, 2 runs (60 atoms): 182 to 349 s each on 16 vCPUs (AMD EPYC).", "a film's r²SCAN+rVV10 relaxation in VASP, with steps from PET-MAD (60 atoms): 1,130 s on 16 vCPUs (AMD EPYC).", "relaxations with the learned potential PET-MAD (60 atoms): 37 s on 8 vCPUs (Intel Xeon).", "a film's single points in VASP, in r²SCAN+rVV10, r²SCAN, PBEsol and the LDA, with Bader's charges by critic2 (60 atoms): 1,196 s on 16 vCPUs (Intel Xeon).", "a film's one-shot HSE06 single point in VASP, after one in r²SCAN+rVV10 (60 atoms): 1,426 s on 16 vCPUs (AMD EPYC).", "a crystal's single points in VASP, in r²SCAN+rVV10, r²SCAN, PBEsol and the LDA, with Bader's charges by critic2, 2 runs (12 atoms): 189 to 274 s each on 8 vCPUs (AMD EPYC).", "a crystal's one-shot HSE06 single point in VASP, after one in r²SCAN+rVV10, 3 runs (12 atoms): 165 to 197 s each on 8 vCPUs (AMD EPYC, Intel Xeon).", "a crystal's single points in VASP, in r²SCAN+rVV10, r²SCAN, PBEsol and the LDA, with Bader's charges by critic2 (12 atoms): 179 s on 16 vCPUs (AMD EPYC)."]}